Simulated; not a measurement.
{"material": "amorphous Zr₁O₁.₄₅N₀.₃₆ on monolayer MoTe₂", "family": "amorphous insulators on monolayer channels", "design": {"channel": "MoTe2", "host": "Zr", "guest": null, "share": 0.5, "nitrogen": 0.2}, "what": "one periodic stack of amorphous Zr₁O₁.₄₅N₀.₃₆ and monolayer MoTe₂, with two interfaces", "formula": "Mo12Zr49H8N18O75Te24", "method": "A stack is periodic, with one perfect trigonal prismatic sheet of 12 formula units between the two faces of a film of the insulator. The film was melted and quenched alone by the learned potential PET-MAD, with every mass set to 25 u, and four hydrogens on each face, which extra anions balance (two H₂O in an oxide). Restraints kept it within 21 Å, the anions apart, and each hydrogen on an anion near its face. That potential, with D3's dispersion, laid the sheet on the film and set the stack's height. Then r²SCAN+rVV10 relaxed its atoms for up to about eight steps at Γ, and r²SCAN at one other k-point lined up the sheet and the film's middle by the potentials at their atoms. The insulator's edges are medians over 6 cells of the glass alone, which PET-MAD quenched and r²SCAN relaxed. They are from PBE0 with 1/ε∞ of exact exchange, in one snapshot of PET-MAD's zero-point and 300 K vibrations. The sheet is cut from the 2H crystal, as r²SCAN+rVV10 relaxes that. Its edges are the free sheet's in HSE06, each moved as spin–orbit coupling moves r²SCAN's. The code is our DFT code, but for the crystal, the spin–orbit shifts and the glass's ε∞, which are VASP's.", "check_against_measurements": {"summary": "This method failed its check, against 20 barriers for holes by photoemission on MoS₂ and WS₂ of one or more layers. A change of insulator was 1.31 eV off (root mean square), where 0.5 was allowed and predicting no change gives 1.28. The values were 1.0 eV off, and the worst, one each of TiO₂ and ZnO, 2.5 eV. Three changes of channel on silica were 0.95 eV off, against 0.57. Six conduction edges by internal photoemission were from 0.4 eV too low to 1.4 eV too high. These figures are from before hydrogen was tethered to the anions in the melt. The channel's gap, which the barrier for electrons subtracts, is unchecked, as are the density, the permittivity and the bonds.", "properties": {}}, "caveats": ["The barriers rest on the dipoles of the film's faces, which the potential and the assumed amount of hydrogen set, and the standard errors leave that out. The potential feels no long-range field, and nothing keeps a film unpolarised. So a stack's barriers are for the film's middle, between faces whose own can differ by 2 eV. An insulator that is grown on a sheet may meet it quite differently, and its screening of the sheet's gap isn't included.", "A stack has a gap if r²SCAN gives it over 0.3 eV at its one k-point. The others are averaged in, and the mean is unsound if they are the majority.", "By our own rule, a cell is partly crystallised if its cations' strongest Bragg peak is over half a perfect crystal's. Glassy ones have 0.15 to 0.4 of it, and some lie between.", "The hybrid's gaps of these glasses can miss those of real films by about 2 eV either way. Silica's is 9.9 eV against a measured 8.9 (Afanas'ev and Stesmans, 2000).", "The quick quench leaves defects in some films, such as molecules of water, or silicon with under four anions."], "this_stack": {"electron_barrier_ev": 1.251, "hole_barrier_ev": 1.514, "r2scan_gap_at_one_k_point_ev": 1.511}, "mean_of_all_stacks": {"electron_barrier_ev": 1.17, "hole_barrier_ev": 1.595, "percent_with_a_gap": 100.0}, "partly_crystallised": false, "strongest_bragg_peak_of_the_cations": 0.202, "closest_pair_across_without_hydrogen": {"atoms": "Te–Zr", "angstrom": 3.14}, "hydrogens_on_no_anion": 0, "oxygens_with_two_or_more_hydrogens": 0, "quench_ps": 13.8, "structure_from_learned_potential": {"lattice_angstrom": [[12.271, 0.0, 0.0], [-6.135, 10.627, 0.0], [0.0, 0.0, 24.968]], "sites_fractional": [["Mo", 0.1677, 0.6641, 0.0813], ["Te", 0.8355, 0.3302, 0.0102], ["Te", 0.8337, 0.3305, 0.1533], ["Mo", 0.3346, 0.9984, 0.0807], ["Te", 0.0012, 0.664, 0.009], ["Te", 0.0013, 0.665, 0.153], ["Mo", 0.1676, 0.1647, 0.0814], ["Te", 0.8334, 0.8296, 0.0087], ["Te", 0.8352, 0.8325, 0.1525], ["Mo", 0.3334, 0.4979, 0.0819], ["Te", 0.0021, 0.165, 0.0085], ["Te", 0.0001, 0.1632, 0.1534], ["Mo", 0.5001, 0.8317, 0.0802], ["Te", 0.1673, 0.4969, 0.0097], ["Te", 0.1661, 0.4971, 0.1539], ["Mo", 0.5015, 0.3313, 0.0818], ["Te", 0.1676, 0.9981, 0.0087], ["Te", 0.1676, 0.9977, 0.1526], ["Mo", 0.6678, 0.6643, 0.0815], ["Te", 0.3356, 0.3323, 0.0103], ["Te", 0.3343, 0.331, 0.1537], ["Mo", 0.8355, 0.9984, 0.0799], ["Te", 0.5003, 0.6635, 0.0093], ["Te", 0.5003, 0.6664, 0.1527], ["Mo", 0.6668, 0.1663, 0.0804], ["Te", 0.3333, 0.8306, 0.0088], ["Te", 0.3345, 0.8319, 0.153], ["Mo", 0.8345, 0.4976, 0.0816], ["Te", 0.5, 0.1652, 0.0087], ["Te", 0.5009, 0.1644, 0.1534], ["Mo", 0.001, 0.8313, 0.0807], ["Te", 0.6674, 0.4971, 0.0096], ["Te", 0.6682, 0.4977, 0.1539], ["Mo", 0.0012, 0.3303, 0.0818], ["Te", 0.6672, 0.9983, 0.0084], ["Te", 0.669, 0.0011, 0.1501], ["Zr", 0.2673, 0.9166, 0.3657], ["O", 0.6595, 0.8859, 0.4367], ["Zr", 0.8055, 0.4028, 0.82], ["N", 0.3259, 0.6824, 0.7428], ["N", 0.8289, 0.8349, 0.5783], ["Zr", 0.0679, 0.9854, 0.6868], ["N", 0.2632, 0.0456, 0.6979], ["O", 0.8786, 0.9372, 0.4751], ["O", 0.1538, 0.6738, 0.5576], ["Zr", 0.8943, 0.7264, 0.3843], ["O", 0.8457, 0.4298, 0.897], ["Zr", 0.5936, 0.6851, 0.4263], ["O", 0.1369, 0.4021, 0.6076], ["O", 0.8203, 0.0195, 0.3192], ["N", 0.8762, 0.2149, 0.6728], ["O", 0.3938, 0.4379, 0.533], ["O", 0.4947, 0.7418, 0.3649], ["Zr", 0.1583, 0.7632, 0.4819], ["O", 0.9848, 0.9131, 0.3807], ["Zr", 0.5065, 0.0496, 0.5263], ["Zr", 0.7624, 0.8597, 0.7733], ["O", 0.6527, 0.4589, 0.5112], ["O", 0.4282, 0.8082, 0.655], ["O", 0.5292, 0.4283, 0.7125], ["Zr", 0.6201, 0.556, 0.7763], ["O", 0.2446, 0.8474, 0.6331], ["O", 0.0045, 0.692, 0.4323], ["O", 0.6614, 0.9339, 0.7974], ["O", 0.7235, 0.0451, 0.594], ["O", 0.6785, 0.2125, 0.5237], ["Zr", 0.9624, 0.5032, 0.4062], ["O", 0.3116, 0.1859, 0.7909], ["O", 0.1514, 0.3597, 0.4891], ["Zr", 0.7504, 0.7361, 0.6557], ["Zr", 0.3564, 0.7949, 0.5815], ["Zr", 0.8522, 0.955, 0.3932], ["Zr", 0.9738, 0.6719, 0.7241], ["Zr", 0.1478, 0.4983, 0.5351], ["O", 0.762, 0.6536, 0.4497], ["Zr", 0.7327, 0.9445, 0.5259], ["O", 0.9905, 0.1457, 0.3977], ["Zr", 0.069, 0.0649, 0.8368], ["O", 0.3858, 0.5235, 0.6465], ["N", 0.3528, 0.2517, 0.6236], ["Zr", 0.4468, 0.3971, 0.32], ["O", 0.6195, 0.7065, 0.5114], ["Zr", 0.4607, 0.6787, 0.6932], ["Zr", 0.7683, 0.6615, 0.5355], ["O", 0.0151, 0.2774, 0.2945], ["O", 0.0541, 0.9687, 0.7676], ["O", 0.026, 0.606, 0.6619], ["O", 0.6791, 0.0909, 0.3753], ["Zr", 0.2392, 0.3285, 0.6445], ["O", 0.5934, 0.7541, 0.6258], ["O", 0.4821, 0.05, 0.6096], ["O", 0.0745, 0.1469, 0.6584], ["O", 0.3792, 0.129, 0.5307], ["O", 0.7705, 0.5904, 0.7073], ["Zr", 0.3249, 0.8422, 0.7153], ["O", 0.2368, 0.4405, 0.3817], ["N", 0.951, 0.0941, 0.5569], ["Zr", 0.529, 0.9218, 0.3974], ["O", 0.5624, 0.2379, 0.6923], ["Zr", 0.9406, 0.2512, 0.7516], ["N", 0.1541, 0.7841, 0.7548], ["Zr", 0.2655, 0.3599, 0.8026], ["O", 0.1918, 0.4663, 0.8231], ["O", 0.3487, 0.104, 0.3704], ["Zr", 0.5563, 0.1733, 0.3327], ["Zr", 0.0046, 0.958, 0.5396], ["Zr", 0.9803, 0.4087, 0.6469], ["Zr", 0.2904, 0.1286, 0.4467], ["N", 0.0598, 0.4242, 0.7239], ["O", 0.8823, 0.9538, 0.8533], ["O", 0.3998, 0.6043, 0.4464], ["N", 0.7961, 0.3729, 0.6399], ["O", 0.6218, 0.2762, 0.4007], ["Zr", 0.2763, 0.6222, 0.379], ["O", 0.3197, 0.8037, 0.4096], ["Zr", 0.4975, 0.6087, 0.5759], ["O", 0.8142, 0.5315, 0.3725], ["O", 0.2111, 0.9334, 0.4394], ["Zr", 0.4931, 0.6986, 0.2862], ["N", 0.3123, 0.6421, 0.2938], ["Zr", 0.1532, 0.5709, 0.7751], ["O", 0.5239, 0.2995, 0.2984], ["N", 0.8938, 0.3157, 0.391], ["Zr", 0.1359, 0.2745, 0.3457], ["Zr", 0.7858, 0.4035, 0.5517], ["Zr", 0.6105, 0.0579, 0.7771], ["O", 0.8189, 0.4168, 0.4671], ["O", 0.0948, 0.7938, 0.33], ["N", 0.7817, 0.2338, 0.7928], ["O", 0.0382, 0.8057, 0.526], ["O", 0.0539, 0.1964, 0.7897], ["O", 0.9585, 0.5436, 0.7854], ["O", 0.2706, 0.2935, 0.2973], ["O", 0.168, 0.9865, 0.8591], ["O", 0.9637, 0.4182, 0.5575], ["N", 0.2053, 0.2457, 0.8775], ["O", 0.3191, 0.8929, 0.525], ["O", 0.4391, 0.3047, 0.4652], ["O", 0.7044, 0.215, 0.2862], ["Zr", 0.4681, 0.3225, 0.5486], ["Zr", 0.8416, 0.2037, 0.3238], ["O", 0.8769, 0.5963, 0.5699], ["O", 0.4457, 0.4852, 0.807], ["O", 0.6674, 0.4295, 0.8043], ["O", 0.8134, 0.1149, 0.4783], ["O", 0.533, 0.8967, 0.5351], ["Zr", 0.0095, 0.1777, 0.4822], ["Zr", 0.8785, 0.0711, 0.6344], ["O", 0.2487, 0.2481, 0.4071], ["O", 0.5193, 0.0449, 0.4468], ["Zr", 0.6676, 0.1707, 0.6455], ["O", 0.7416, 0.7657, 0.3686], ["N", 0.5215, 0.4924, 0.3972], ["Zr", 0.243, 0.9822, 0.7877], ["O", 0.8524, 0.9364, 0.6963], ["O", 0.2757, 0.3254, 0.7212], ["N", 0.9653, 0.7943, 0.668], ["O", 0.628, 0.0433, 0.702], ["Zr", 0.6584, 0.449, 0.4287], ["O", 0.6034, 0.3162, 0.5909], ["O", 0.4467, 0.9721, 0.333], ["O", 0.1333, 0.1037, 0.4893], ["N", 0.6435, 0.5684, 0.6048], ["O", 0.1296, 0.5776, 0.4608], ["O", 0.5164, 0.5524, 0.2776], ["Zr", 0.3964, 0.2391, 0.7187], ["O", 0.3369, 0.6287, 0.5578], ["O", 0.6198, 0.8753, 0.2631], ["O", 0.7595, 0.717, 0.8118], ["N", 0.4143, 0.9846, 0.7754], ["N", 0.6298, 0.7128, 0.727], ["Zr", 0.3155, 0.0585, 0.6172], ["Zr", 0.3447, 0.4173, 0.4488], ["Zr", 0.0552, 0.7514, 0.6049], ["O", 0.1263, 0.9725, 0.6017], ["Zr", 0.658, 0.4296, 0.6603], ["Zr", 0.7415, 0.2201, 0.4419], ["O", 0.1058, 0.5851, 0.3542], ["H", 0.7506, 0.9593, 0.2958], ["H", 0.6049, 0.938, 0.2471], ["H", 0.2303, 0.6007, 0.2732], ["H", 0.0944, 0.7132, 0.3272], ["H", 0.8484, 0.4956, 0.919], ["H", 0.8519, 0.8735, 0.8709], ["H", 0.1715, 0.2861, 0.9033], ["H", 0.2735, 0.2367, 0.8966]]}, "structure_after_r2scan": {"lattice_angstrom": [[12.271, 0.0, 0.0], [-6.135, 10.627, 0.0], [0.0, 0.0, 24.968]], "sites_fractional": [["Mo", 0.2116, 0.6884, 0.0954], ["Te", 0.8773, 0.3572, 0.0242], ["Te", 0.877, 0.3562, 0.1681], ["Mo", 0.374, 0.0221, 0.0945], ["Te", 0.0433, 0.6894, 0.0244], ["Te", 0.0446, 0.6901, 0.1675], ["Mo", 0.2109, 0.1888, 0.0948], ["Te", 0.8771, 0.8557, 0.023], ["Te", 0.8775, 0.8573, 0.1682], ["Mo", 0.3731, 0.5202, 0.0949], ["Te", 0.0427, 0.1889, 0.0235], ["Te", 0.0435, 0.188, 0.1671], ["Mo", 0.5441, 0.8622, 0.0944], ["Te", 0.2086, 0.5217, 0.0225], ["Te", 0.2082, 0.52, 0.1677], ["Mo", 0.5437, 0.359, 0.095], ["Te", 0.2085, 0.0223, 0.0223], ["Te", 0.2105, 0.024, 0.168], ["Mo", 0.7133, 0.69, 0.0957], ["Te", 0.3764, 0.3563, 0.0225], ["Te", 0.376, 0.3554, 0.167], ["Mo", 0.875, 0.0211, 0.0949], ["Te", 0.544, 0.6908, 0.0243], ["Te", 0.5426, 0.6929, 0.1639], ["Mo", 0.7106, 0.1909, 0.0953], ["Te", 0.3753, 0.8563, 0.0224], ["Te", 0.3765, 0.8579, 0.1671], ["Mo", 0.8753, 0.5225, 0.0963], ["Te", 0.543, 0.1906, 0.0233], ["Te", 0.5412, 0.1897, 0.1664], ["Mo", 0.0439, 0.8582, 0.0957], ["Te", 0.7114, 0.524, 0.0231], ["Te", 0.7091, 0.5224, 0.1688], ["Mo", 0.0433, 0.3562, 0.0955], ["Te", 0.711, 0.0257, 0.0223], ["Te", 0.7117, 0.0264, 0.1671], ["Zr", 0.2542, 0.913, 0.3588], ["O", 0.65, 0.8845, 0.4289], ["Zr", 0.8037, 0.3886, 0.8162], ["N", 0.3152, 0.6731, 0.7395], ["N", 0.8204, 0.8352, 0.5738], ["Zr", 0.0601, 0.9775, 0.6848], ["N", 0.2568, 0.0386, 0.6938], ["O", 0.8695, 0.9399, 0.472], ["O", 0.1445, 0.6697, 0.5526], ["Zr", 0.8851, 0.7232, 0.3788], ["O", 0.8377, 0.3968, 0.8935], ["Zr", 0.5833, 0.6824, 0.4228], ["O", 0.1312, 0.3985, 0.6027], ["O", 0.8202, 0.0267, 0.3158], ["N", 0.8638, 0.2027, 0.6656], ["O", 0.3854, 0.4349, 0.5313], ["O", 0.475, 0.7228, 0.3644], ["Zr", 0.1469, 0.761, 0.4773], ["O", 0.9772, 0.9093, 0.3784], ["Zr", 0.4917, 0.0416, 0.5181], ["Zr", 0.755, 0.8489, 0.7698], ["O", 0.6448, 0.4557, 0.507], ["O", 0.4146, 0.7964, 0.6518], ["O", 0.5243, 0.4196, 0.7088], ["Zr", 0.6163, 0.5437, 0.7736], ["O", 0.2341, 0.8416, 0.629], ["O", 0.993, 0.6859, 0.4282], ["O", 0.6516, 0.922, 0.7918], ["O", 0.7163, 0.0345, 0.5872], ["O", 0.6635, 0.2052, 0.5191], ["Zr", 0.9488, 0.4971, 0.4021], ["O", 0.3064, 0.1816, 0.7868], ["O", 0.1431, 0.3596, 0.482], ["Zr", 0.7422, 0.7279, 0.6525], ["Zr", 0.3488, 0.7934, 0.5782], ["Zr", 0.8462, 0.9545, 0.3898], ["Zr", 0.9665, 0.6626, 0.7209], ["Zr", 0.1434, 0.4975, 0.5315], ["O", 0.7532, 0.6512, 0.446], ["Zr", 0.7119, 0.9291, 0.5207], ["O", 0.9889, 0.1434, 0.3958], ["Zr", 0.0587, 0.0543, 0.8356], ["O", 0.3792, 0.5177, 0.6439], ["N", 0.3407, 0.2444, 0.6198], ["Zr", 0.4058, 0.3812, 0.324], ["O", 0.6121, 0.7081, 0.5085], ["Zr", 0.4538, 0.6719, 0.691], ["Zr", 0.761, 0.6576, 0.5312], ["O", 0.0021, 0.2825, 0.289], ["O", 0.0479, 0.9624, 0.7651], ["O", 0.0183, 0.5966, 0.6584], ["O", 0.6681, 0.0935, 0.3663], ["Zr", 0.2276, 0.3217, 0.6421], ["O", 0.5863, 0.7497, 0.624], ["O", 0.4712, 0.0361, 0.6029], ["O", 0.064, 0.1408, 0.6608], ["O", 0.3708, 0.1235, 0.5266], ["O", 0.7646, 0.5798, 0.7045], ["Zr", 0.314, 0.8333, 0.7122], ["O", 0.2487, 0.4451, 0.3705], ["N", 0.9644, 0.1027, 0.5561], ["Zr", 0.5225, 0.9164, 0.3817], ["O", 0.5515, 0.227, 0.6856], ["Zr", 0.9342, 0.2323, 0.7441], ["N", 0.1455, 0.7836, 0.7505], ["Zr", 0.2636, 0.3466, 0.8005], ["O", 0.1879, 0.4539, 0.8187], ["O", 0.3341, 0.0998, 0.3657], ["Zr", 0.5419, 0.1789, 0.3287], ["Zr", 0.9978, 0.957, 0.5348], ["Zr", 0.9707, 0.398, 0.6414], ["Zr", 0.2785, 0.126, 0.4411], ["N", 0.0528, 0.4065, 0.7179], ["O", 0.8716, 0.9388, 0.8503], ["O", 0.3857, 0.5991, 0.4474], ["N", 0.7862, 0.3607, 0.634], ["O", 0.6074, 0.2712, 0.3991], ["Zr", 0.2621, 0.6177, 0.3813], ["O", 0.3151, 0.8066, 0.4014], ["Zr", 0.4886, 0.6051, 0.5738], ["O", 0.8031, 0.5252, 0.369], ["O", 0.202, 0.9294, 0.4338], ["Zr", 0.4658, 0.6925, 0.2841], ["N", 0.2955, 0.6623, 0.2935], ["Zr", 0.1449, 0.5522, 0.7707], ["O", 0.5026, 0.3047, 0.3], ["N", 0.882, 0.3087, 0.386], ["Zr", 0.1169, 0.2746, 0.3415], ["Zr", 0.7758, 0.3961, 0.5465], ["Zr", 0.6025, 0.0474, 0.7723], ["O", 0.8097, 0.4072, 0.4633], ["O", 0.0747, 0.7836, 0.3262], ["N", 0.7777, 0.2218, 0.7843], ["O", 0.026, 0.8001, 0.5222], ["O", 0.0484, 0.1856, 0.7876], ["O", 0.9561, 0.5332, 0.7815], ["O", 0.2365, 0.2698, 0.292], ["O", 0.1641, 0.9824, 0.8562], ["O", 0.9572, 0.4145, 0.5526], ["N", 0.1948, 0.2354, 0.8773], ["O", 0.3068, 0.8884, 0.5203], ["O", 0.4255, 0.3005, 0.4632], ["O", 0.6916, 0.2289, 0.2821], ["Zr", 0.4573, 0.3172, 0.5457], ["Zr", 0.8267, 0.2073, 0.3166], ["O", 0.8665, 0.5898, 0.566], ["O", 0.4432, 0.4734, 0.8055], ["O", 0.6681, 0.4196, 0.8005], ["O", 0.8031, 0.111, 0.4757], ["O", 0.5202, 0.8879, 0.5305], ["Zr", 0.9971, 0.1761, 0.48], ["Zr", 0.8702, 0.0589, 0.6283], ["O", 0.2538, 0.2557, 0.3978], ["O", 0.5211, 0.033, 0.4405], ["Zr", 0.6572, 0.1574, 0.6398], ["O", 0.7349, 0.7645, 0.3649], ["N", 0.5118, 0.4922, 0.3975], ["Zr", 0.2378, 0.9768, 0.785], ["O", 0.8441, 0.9275, 0.6936], ["O", 0.2721, 0.3219, 0.7184], ["N", 0.9556, 0.7849, 0.6643], ["O", 0.6148, 0.0304, 0.6967], ["Zr", 0.6472, 0.4464, 0.4248], ["O", 0.5945, 0.3143, 0.5865], ["O", 0.4332, 0.9793, 0.3252], ["O", 0.1243, 0.1015, 0.4817], ["N", 0.6374, 0.5656, 0.6015], ["O", 0.1295, 0.5798, 0.4549], ["O", 0.47, 0.5356, 0.2806], ["Zr", 0.3877, 0.232, 0.7133], ["O", 0.329, 0.6257, 0.5566], ["O", 0.588, 0.8911, 0.2887], ["O", 0.7532, 0.7059, 0.8085], ["N", 0.4053, 0.9736, 0.772], ["N", 0.6236, 0.7005, 0.7237], ["Zr", 0.3054, 0.0489, 0.6125], ["Zr", 0.3358, 0.4155, 0.4472], ["Zr", 0.044, 0.7425, 0.6011], ["O", 0.1163, 0.9663, 0.5983], ["Zr", 0.6524, 0.421, 0.6568], ["Zr", 0.7276, 0.2102, 0.4374], ["O", 0.0907, 0.5686, 0.351], ["H", 0.7386, 0.9662, 0.299], ["H", 0.5641, 0.9448, 0.2699], ["H", 0.2078, 0.6126, 0.2778], ["H", 0.0767, 0.7055, 0.3201], ["H", 0.8415, 0.4521, 0.9215], ["H", 0.8427, 0.8559, 0.8654], ["H", 0.1608, 0.2799, 0.9006], ["H", 0.2591, 0.2259, 0.8996]]}, "definitions": "The barrier for holes is the channel's valence edge less the insulator's, and that for electrons is the insulator's conduction edge less the channel's. By our own rule, the glass's valence edge passes over one filled level for every 20 anions, which in oxides usually puts it 0.2 to 0.7 eV under the highest, and with nitrogen can put it further. Its conduction edge passes over up to as many empty levels that are spread over fewer than ten atoms.", "run_times": ["r²SCAN and HSE06 on the channel in our DFT code, 2 runs (3 to 12 atoms): 17 to 235 s each on 16 vCPUs (AMD EPYC, Intel Xeon).", "melt, quench and vibrations of the glass with PET-MAD, 6 runs (101 atoms): 2,112 to 2,162 s each on 4 vCPUs (AMD EPYC).", "r²SCAN relaxation of the glass in our DFT code, 6 runs (101 atoms): 88 to 740 s each on 16 vCPUs (AMD EPYC).", "levels of the glass in our DFT code, once with HSE06 and twice with dielectric-dependent PBE0, 6 runs (101 atoms): 194 to 850 s each on 16 vCPUs (AMD EPYC, Intel Xeon).", "melt and quench of the film with PET-MAD, 16 runs (150 atoms): 984 to 2,582 s each on 4 vCPUs (AMD EPYC, Intel Xeon).", "relaxation of the sheet on the film with PET-MAD and D3, 16 runs (186 atoms): 273 to 672 s each on 4 vCPUs (AMD EPYC, Intel Xeon).", "r²SCAN+rVV10 relaxation of the stack in our DFT code, 16 runs (186 atoms): 106 to 257 s each on 16 vCPUs (AMD EPYC, Intel Xeon)."]}